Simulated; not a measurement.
{"formula": "BaGaN", "space_group": "Cmcm", "property": "band gap", "method": {"name": "HSE06, without phonons or spin–orbit coupling", "program": "dft", "known_error": "In our tests HSE06 closed several narrow gaps, of up to 0.3 eV, and an optical one of 0.75 eV. A zero can also be false where the real crystal has a lower symmetry."}, "notes": ["The calculation keeps the crystal's symmetry, so it could miss a gap that needs orbitals or charges to order, or atoms to pair."], "values": {"band_gap_eV": 0.0}, "structure": {"cell": {"a": 4.115, "b": 15.655, "c": 4.229}, "sites": [["Ba", "4c", 0, 0.1655, 0.25], ["Ga", "4c", 0, 0.4545, 0.25], ["N", "4c", 0, 0.3382, 0.25]], "relaxed_in": "r²SCAN", "starting_structure": "a calculated one from the Alexandria database"}, "ground_state": {"method": "r²SCAN", "program": "dft", "energy_above_hull_meV_per_atom": 42, "band_gap_eV": 0.0, "magnetic_order": "none"}, "run_times": {"this_property": ["HSE06 single point with band energies (6 atoms, 189 k-points, bands at 6 k-points): 19 s on 16 vCPUs (Intel Xeon)."]}}